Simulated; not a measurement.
{"formula": "Sr3Al2WO9", "space_group": "P-3m1", "property": "phonon spectrum", "method": {"name": "harmonic phonons by finite displacements in r²SCAN", "program": "The DFT code for the forces and phonopy 4.13 for the interpolation, with our own scripts for the force constants and sums", "known_error": "In our tests of r²SCAN on insulators without moments, the highest optical frequency at Γ, without any longitudinal shift, was typically 1.3% from the measured one (91 crystals) and the entropy at 298 K 1.2% (62), with nine in ten within about 6 and 4%, but one soft polar mode was 30% too low."}, "notes": ["The force constants are from frozen waves at 4 distinct wavevectors, on a superlattice that is at least 10 Å across.", "The LO–TO splitting is from Born charges and ε∞ found by perturbation theory with r²SCAN.", "The sums over the modes are given whether or not the crystal survives to each temperature, and leave out anharmonicity and thermal expansion.", "An instability between the calculated wavevectors could be missed, as could a weak one to a uniform strain.", "The Debye temperature is that of a Debye spectrum with the same mean frequency, and can lie far from the usual one, which rests on the sound waves.", "The dispersion's lines are in the reciprocal axes of the conventional cell, and run from Γ up to the wave that doubles the primitive cell. A point with * is interpolated, which is least sure for the lowest branches, and can make a real mode imaginary. At ζ = 0 the longitudinal modes have their shift for that direction.", "The values leave out spin–orbit coupling.", "The remaining notes are on the crystal's structure and ground state.", "The gap in r²SCAN is typically 20 to 30% too narrow, by our tests.", "With spin–orbit coupling a gap in r²SCAN is usually too narrow, so it needn't be nearer the real one than the gap without."], "values": {"has_imaginary_modes": false, "highest_frequency_cm-1": 861, "optical_frequencies_at_gamma_cm-1": [122, 122, 132, 139, 141, 141, 157, 157, 171, 174, 184, 184, 189, 189, 194, 295, 303, 303, 305, 315, 315, 334, 334, 349, 427, 431, 431, 449, 449, 472, 472, 497, 526, 580, 580, 637, 637, 663, 663, 670, 825, 857], "frequencies_at_zone_boundary_cm-1": {"A": [80, 80, 85, 85, 102, 107, 107, 133, 148, 153, 153, 160, 160, 163, 165, 206, 206, 264, 278, 284, 302, 302, 348, 348, 365, 365, 404, 404, 421, 430, 430, 482, 483, 483, 527, 578, 593, 593, 616, 616, 673, 673, 789, 807, 861], "L": [97, 109, 119, 121, 121, 130, 139, 153, 158, 163, 184, 189, 189, 190, 235, 237, 239, 250, 317, 320, 335, 340, 348, 352, 353, 360, 362, 416, 418, 418, 436, 457, 463, 490, 502, 550, 577, 640, 645, 654, 664, 666, 772, 811, 842], "M": [98, 101, 112, 120, 122, 124, 126, 138, 145, 154, 163, 177, 193, 214, 245, 246, 260, 266, 289, 309, 320, 337, 355, 358, 362, 368, 394, 401, 407, 431, 434, 466, 470, 487, 510, 569, 603, 607, 615, 650, 667, 671, 797, 810, 836]}, "dispersion_cm-1": {"(ζ, 0, 0)": {"ζ = 0": [0, 0, 0, 122, 127, 132, 139, 141, 141, 157, 165, 171, 174, 184, 184, 189, 194, 198, 295, 303, 305, 311, 315, 330, 334, 349, 427, 431, 431, 447, 449, 472, 472, 497, 526, 539, 580, 582, 637, 637, 663, 670, 781, 825, 857], "ζ = 1/4*": [62, 68, 113, 122, 123, 129, 136, 136, 144, 154, 161, 173, 178, 206, 210, 218, 244, 247, 277, 299, 314, 319, 330, 341, 349, 367, 400, 404, 419, 452, 453, 468, 470, 497, 508, 553, 588, 610, 626, 630, 665, 676, 787, 818, 849], "ζ = 1/2": [98, 101, 112, 120, 122, 124, 126, 138, 145, 154, 163, 177, 193, 214, 245, 246, 260, 266, 289, 309, 320, 337, 355, 358, 362, 368, 394, 401, 407, 431, 434, 466, 470, 487, 510, 569, 603, 607, 615, 650, 667, 671, 797, 810, 836]}, "(ζ, ζ, 0)": {"ζ = 0": [0, 0, 0, 122, 127, 132, 139, 141, 141, 157, 165, 171, 174, 184, 184, 189, 194, 198, 295, 303, 305, 311, 315, 330, 334, 349, 427, 431, 431, 447, 449, 472, 472, 497, 526, 539, 580, 582, 637, 637, 663, 670, 781, 825, 857], "ζ = 1/3*": [97, 110, 110, 118, 118, 128, 140, 140, 154, 182, 182, 186, 199, 199, 201, 273, 276, 276, 308, 308, 318, 336, 337, 337, 369, 376, 376, 423, 423, 425, 446, 455, 455, 510, 510, 565, 576, 628, 628, 649, 661, 661, 804, 804, 828], "ζ = 1/2": [98, 101, 112, 120, 122, 124, 126, 138, 145, 154, 163, 177, 193, 214, 245, 246, 260, 266, 289, 309, 320, 337, 355, 358, 362, 368, 394, 401, 407, 431, 434, 466, 470, 487, 510, 569, 603, 607, 615, 650, 667, 671, 797, 810, 836]}, "(0, 0, ζ)": {"ζ = 0": [0, 0, 0, 122, 122, 132, 139, 141, 141, 157, 157, 174, 184, 184, 189, 189, 194, 198, 303, 303, 305, 309, 315, 315, 334, 334, 427, 431, 431, 449, 449, 472, 472, 480, 526, 572, 580, 580, 637, 637, 663, 663, 775, 825, 857], "ζ = 1/4*": [47, 47, 91, 111, 111, 130, 132, 134, 134, 147, 151, 151, 162, 162, 191, 202, 202, 235, 295, 298, 303, 303, 333, 333, 343, 343, 424, 427, 427, 433, 433, 479, 479, 481, 526, 575, 585, 585, 627, 627, 669, 669, 780, 818, 859], "ζ = 1/2": [80, 80, 85, 85, 102, 107, 107, 133, 148, 153, 153, 160, 160, 163, 165, 206, 206, 264, 278, 284, 302, 302, 348, 348, 365, 365, 404, 404, 421, 430, 430, 482, 483, 483, 527, 578, 593, 593, 616, 616, 673, 673, 789, 807, 861]}}, "density_of_states": {"bin_width_cm-1": 50, "percent_of_modes": [0, 3, 16, 11, 6, 7, 9, 9, 8, 6, 4, 3, 6, 5, 0, 2, 4, 1]}, "mean_frequency_cm-1": 365, "mean_frequency_by_element_cm-1": {"Sr": 144, "Al": 402, "W": 208, "O": 448}, "debye_temperature_of_the_mean_frequency_K": 700, "widest_gap_cm-1": 95, "branch_groups": [{"branches": 42, "range_cm-1": [0, 677], "kinetic_energy_percent": {"O": 58, "Sr": 21, "Al": 14}}, {"branches": 3, "range_cm-1": [772, 861], "kinetic_energy_percent": {"O": 94}}], "zero_point_energy_meV_per_atom": 67.9, "vibrational_free_energy_meV_per_atom": {"50 K": 68, "100 K": 66, "200 K": 58, "298 K": 42, "600 K": -43, "1000 K": -210}, "vibrational_entropy_J_per_K_mol_atoms": {"50 K": 1.0, "100 K": 4.4, "200 K": 12.2, "298 K": 19.0, "600 K": 33.9, "1000 K": 46.0}, "isochoric_heat_capacity_J_per_K_mol_atoms": {"50 K": 2.6, "100 K": 7.7, "200 K": 15.0, "298 K": 18.9, "600 K": 23.0, "1000 K": 24.2}, "isochoric_specific_heat_at_298_K_J_per_g_K": 0.44, "mean_on_site_force_constant_N_per_m": {"Sr": 124, "Al": 287, "W": 693, "O": 225}, "rms_displacement_along_one_axis_at_298_K_Å": {"Sr": 0.073, "Al": 0.06, "W": 0.049, "O": 0.076}, "rms_displacement_along_one_axis_at_0_K_Å": {"Sr": 0.038, "Al": 0.043, "W": 0.025, "O": 0.055}, "rms_displacement_by_axis_at_298_K_Å": {"Sr": {"c": 0.072, "perpendicular to c": 0.073}, "Al": {"c": 0.06, "perpendicular to c": 0.059}, "W": {"c": 0.048, "perpendicular to c": 0.049}, "O": {"c": 0.077, "perpendicular to c": 0.076}}}, "structure": {"cell": {"a": 5.426, "c": 6.684}, "sites": [["Sr", "1a", 0, 0, 0], ["Sr", "2d", "1/3", "2/3", 0.3143], ["Al", "2d", "1/3", "2/3", 0.8522], ["W", "1b", 0, 0, 0.5], ["O", "3e", 0.5, 0, 0], ["O", "6i", 0.1669, 0.8331, 0.6651]], "relaxed_in": "r²SCAN", "starting_structure": "a calculated one from the Alexandria database"}, "ground_state": {"method": "r²SCAN", "program": "dft", "energy_above_hull_meV_per_atom": 0, "magnetic_order": "none"}, "notes_on_the_results": {"notes": ["The optical frequencies at Γ are without the shift of the longitudinal modes, which takes none above the highest.", "The zone's boundary is listed only where a wave doubles the cell. The softest mode there has 44% of its kinetic energy on W, 35% on Sr and 20% on O, and moves the atoms mostly perpendicular to c."]}, "run_times": {"this_property": ["r²SCAN single point (15 atoms, 144 k-points): 10 s on 4 vCPUs (AMD EPYC).", "r²SCAN single point, 56 runs: from 6 s (15 atoms, 144 k-points) to 25 s (30 atoms, 72 k-points) on 16 vCPUs, summing to 13 min.", "r²SCAN DFPT permittivity and Born charges with their ground state (15 atoms, 100 k-points, further k-points of its own for the field's response): 13 s on 16 vCPUs (AMD EPYC).", "phonopy, phonon spectrum and thermal properties from given force constants (15 atoms): 5 s on 4 vCPUs (AMD EPYC).", "phonopy, phonon density of states from given force constants (15 atoms): 3 s on 4 vCPUs (AMD EPYC).", "phonopy, phonon dispersion from given force constants (15 atoms): 2 s on 4 vCPUs (AMD EPYC).", "Together these used 3.5 vCPU-hours."]}}